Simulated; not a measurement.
{"formula": "PdS2", "space_group": "Pbca", "property": "a calculation that gave no result", "of": "the cohesive energy", "method": {"name": "diffusion Monte Carlo on cohesion, starting from the crystal as relaxed in r²SCAN+rVV10", "program": "Quantum ESPRESSO 7.5", "in_general": "Fixed-node diffusion Monte Carlo on LDA's orbitals with ccECP pseudopotentials, extrapolated from two supercells and two time steps, without vibrations or spin–orbit coupling. In our tests this set-up missed twelve simple crystals' measurements without zero-point energy (Goldzak et al., 2022) by 0.05 eV per atom on average and 0.12 at most. r²SCAN's average was 0.06. This set-up missed some compounds of Ti or later groups' metals by up to 0.8. Quantum ESPRESSO gives the crystal's orbitals and size corrections, and QMCPACK its energy. The free atoms are QMCPACK's on PySCF's orbitals, or PySCF's alone for H, Li, Be, Na and Mg. Our own scripts extrapolate the energies."}, "notes": ["Its times may leave out other runs that it had begun."], "structure": {"cell": {"a": 5.479, "b": 5.562, "c": 7.512}, "sites": [["Pd", "4a", 0, 0, 0], ["S", "8c", 0.1049, 0.1104, 0.4175]], "relaxed_in": "r²SCAN+rVV10", "starting_structure": "a measured one from the Crystallography Open Database"}, "notes_on_the_results": {"notes": ["The calculation failed on PdS₂ in Pbca. It has almost no gap in LDA, whose orbitals this tool takes, and the tool is set up only for a clear one."]}, "run_times": {"this_calculation": ["Quantum ESPRESSO, LDA ground states without and with the KZK finite-size correction (12 atoms, 4×4×4 k-mesh, 490 Ry cutoff): 34 min on 32 vCPUs (AMD EPYC)."]}}